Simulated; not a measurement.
{"reaction": "GeCl4(AsH3) → GeCl4 + AsH3", "what": "Loss of AsH3 from (arsine)tetrachlorogermanium as a neutral molecule, in the gas", "ligands": {"AsH3": "arsine"}, "about": "Each species is calculated as one uncharged molecule in vacuum, in its lowest form found, whatever its form in a real solid, liquid or vapour. Molecules are chosen to fill series, and some have never been made.", "series": ["Loss of AsH3 from MCl4(AsH3) as a neutral molecule, in the gas", "Loss of L from GeCl4L as a neutral molecule, in the gas"], "method": {"program": "The DFT code, in Gaussian basis sets, with all electrons and scalar relativity (X2C).", "structures": "Shapes, conformers and spins were searched with the learned potential OrbMol-v2. The lowest few of each spin were then relaxed in PBE0-D3(BJ), which also gave the harmonic vibrations. That used x2c-TZVPPall on C and H, and the energies' basis on other atoms.", "energies": "Single points on those structures, each with a search for lower electronic states, in x2c-TZVPPall (quadruple zeta from K on) with added diffuse functions, and with no counterpoise correction. Open shells are unrestricted, and so is a singlet where that lowers it. Each species has the spin that is lowest in ωB97M-V, which is the main method. ωB97M(2) is a double hybrid.", "CCSD(T)": "On restricted Hartree–Fock orbitals, in x2c-TZVPPall, plus MP2's change on going to x2c-QZVPPall with added diffuse functions. Hf to Hg instead have cc-pwCVTZ-PP and cc-pwCVQZ-PP, with core potentials. The valence is correlated, with any shells just under it, and the rest is frozen. It isn't extrapolated to a complete basis.", "thermal_terms": "An ideal gas at 1 bar, of rigid rotors with PBE0-D3(BJ)'s unscaled harmonic vibrations. The entropy of modes under about 100 cm⁻¹ is damped by Grimme's formula. Only one conformer counts, so entropies and free energies of floppy molecules are rough. All the methods share these terms, and the spin–orbit shift.", "charges_and_bond_orders": "Intrinsic charges and spin populations come from the DFT code's own form of intrinsic atomic orbitals, and bond orders are Wiberg–Mayer indices in similar orbitals.", "spin_orbit_coupling": "Only degenerate radicals' first-order lowering is counted, from their PBE0 orbitals, or for a free atom from the DFT code's built-in PBE atom."}, "check_against_measurements": "This reaction counts as unchecked, as the check had too few cases like it. On 25 measured binding enthalpies of neutral ligands (mostly CO on transition metals, and amines and ethers on group 13), ωB97M-V is off by a mean of 13 kJ/mol (12%), and misses the marks that were set beforehand.", "check_of_the_search": "Of 139 random reactions that were searched again, with 2.5 times the effort and other random starts, 0 of 263 species and 2 of 32 saddles came out over 4 kJ/mol lower. The largest fall in a barrier was 41 kJ/mol (13%). The reaction enthalpies moved by a mean of 0.1 kJ/mol (0.04%). That leaves out 1 whose repeat hadn't ended.", "products_less_reactants": {"enthalpy_at_298_K_kJ_per_mol": {"ωB97M-V": 3.9, "PBE0-D3(BJ)": 4.8, "r²SCAN-D4": 2.1, "ωB97M(2)": 2.8, "CCSD(T)": 3.3}, "agreement": "The 5 values leave its sign open, as at least one is within 4 kJ/mol of zero. They span 3 kJ/mol.", "its_parts_kJ_per_mol": {"ωB97M-V electronic energy": 8.9, "spin–orbit shift": 0.0, "PBE0-D3(BJ) zero-point energy": -1.8, "heating to 298 K": -3.2}, "PBE0-D3(BJ)_entropy_at_298_K_J_per_mol_K": 87, "ωB97M-V_Gibbs_energy_at_1_bar_kJ_per_mol": {"298 K": -22, "500 K": -44, "700 K": -67}, "D3(BJ)_dispersion's_part_of_PBE0's_value_kJ_per_mol": 9.2}, "the_broken_bond_in_PBE0-D3(BJ)": {"ligand": "AsH3", "binds": "not bonded to the centre", "distances_Å": {"Ge–As": 4.136}, "bond_order": 0.0, "ligand's_intrinsic_charge_e": 0.0, "ligand's_Bader_charge_e": 0.01, "electronic_energy_to_part_the_unrelaxed_fragments_kJ_per_mol": 10, "their_relaxation_afterwards_kJ_per_mol": {"the rest": 0, "the ligand": 0}}, "ceilings_on_the_rate": {"method": "A rough ceiling, as no path was searched: the equilibrium constant, times the rate at which the two products would rejoin if every collision of hard spheres 5 Å across did so, and at most kT/h. A barrier to rejoining, a change of spin or the need to line up makes the real rate lower, perhaps by powers of ten. It's the forward rate alone, in the high-pressure limit, so a small molecule at a reactor's pressure can be far slower, and a surface far faster. The rates aren't checked against measurements, and an error of 10 kJ/mol changes one 8-fold at 300 °C. The methods share their entropies, whose error can be tenfold too, and isn't in the spread.", "200 °C": "In every method it's at the cap that kT/h sets, 10^13.0 per s, so the energies don't limit it.", "300 °C": "In every method it's at the cap that kT/h sets, 10^13.1 per s, so the energies don't limit it.", "400 °C": "In every method it's at the cap that kT/h sets, 10^13.1 per s, so the energies don't limit it."}, "species": [{"species": "GeCl4(AsH3)", "name": "(arsine)tetrachlorogermanium", "formula": "H3AsCl4Ge", "spin": "singlet", "starts_relaxed": {"by the learned potential": 32, "by DFT, until clearly higher": 5}, "in_PBE0-D3(BJ)": {"bonds_to_the_centre": [{"ligand": "Cl", "count": 4, "distances_Å": {"Ge–Cl": 2.112}, "bond_order": 0.9, "relaxed_force_constant_N_per_m": 274, "ligand's_intrinsic_charge_e": -0.26}, {"ligand": "AsH3", "count": 1, "binds": "not bonded to the centre", "distances_Å": {"Ge–As": 4.136}, "bond_order": 0.0, "ligand's_intrinsic_charge_e": 0.0}], "angles_degrees": {"Cl–Ge–Cl": [109, 110]}, "centre's_charge_e": {"intrinsic": 1.03, "Bader": 1.99}, "dipole_moment_D": 0.26, "highest_filled_level_eV": -7.88, "orbital_gap_eV": 5.37, "zero_point_energy_kJ_per_mol": 74.1, "entropy_at_298_K_J_per_mol_K": 484, "strongest_harmonic_infrared_bands_[cm⁻¹,km/mol]": [[168, 25], [455, 240], [921, 28], [2198, 102], [2215, 176]], "atoms_Å": "Ge 0.000 0.000 0.000; Cl 0.914 1.549 -1.108; Cl 1.222 -1.720 -0.013; Cl -1.869 -0.465 -0.872; Cl -0.314 0.644 1.991; As 3.373 1.218 2.061; H 3.082 0.964 3.529; H 2.830 2.633 2.143; H 4.788 1.681 2.361"}}, {"species": "GeCl4", "name": "germanium tetrachloride", "formula": "Cl4Ge", "spin": "singlet", "starts_relaxed": {"by the learned potential": 16, "by DFT, until clearly higher": 3}, "in_PBE0-D3(BJ)": {"bonds_to_the_centre": [{"ligand": "Cl", "count": 4, "distances_Å": {"Ge–Cl": 2.113}, "bond_order": 0.9, "relaxed_force_constant_N_per_m": 276, "ligand's_intrinsic_charge_e": -0.26}], "angles_degrees": {"Cl–Ge–Cl": [109, 110]}, "centre's_charge_e": {"intrinsic": 1.03, "Bader": 1.99}, "dipole_moment_D": 0.0, "highest_filled_level_eV": -9.67, "orbital_gap_eV": 7.15, "zero_point_energy_kJ_per_mol": 15.0, "entropy_at_298_K_J_per_mol_K": 348, "strongest_harmonic_infrared_bands_[cm⁻¹,km/mol]": [[167, 23], [456, 248]], "atoms_Å": "Ge 0.000 0.000 0.000; Cl -0.201 1.581 -1.387; Cl -1.105 0.449 1.744; Cl 2.038 -0.244 0.501; Cl -0.732 -1.786 -0.858"}}, {"species": "AsH3", "name": "arsine", "formula": "H3As", "smiles": "[AsH3]", "spin": "singlet"}], "notes_on_the_results": {"remarks": ["In the lowest form found, AsH3 is only loosely held, over 1.3 times the sum of the covalent radii from the centre."]}, "run_times": ["search over shapes, conformers and spins, with the learned potential OrbMol-v2, 3 runs (4 to 9 atoms): 18 to 58 s each on 4 vCPUs (AMD EPYC).", "PBE0-D3(BJ) relaxations and vibrations, in the DFT code (9 atoms): 676 s on 8 vCPUs (AMD EPYC).", "single points in four functionals, with PBE0's charges and bond orders, in the DFT code (9 atoms): 56 s on 8 vCPUs (AMD EPYC).", "PBE0-D3(BJ) relaxations and vibrations, in the DFT code, 2 runs (4 to 5 atoms): 25 to 120 s each on 4 vCPUs (AMD EPYC).", "single points in four functionals, with PBE0's charges and bond orders, in the DFT code, 2 runs (4 to 5 atoms): 11 to 26 s each on 4 vCPUs (AMD EPYC).", "CCSD(T) in a triple-zeta basis, and MP2 in a quadruple-zeta one, in the DFT code (9 atoms): 105 s on 16 vCPUs (AMD EPYC).", "CCSD(T) in a triple-zeta basis, and MP2 in a quadruple-zeta one, in the DFT code (5 atoms): 21 s on 8 vCPUs (AMD EPYC).", "CCSD(T) in a triple-zeta basis, and MP2 in a quadruple-zeta one, in the DFT code (4 atoms): 5 s on 4 vCPUs (AMD EPYC).", "PBE0-D3(BJ) single points of the two unrelaxed fragments, in the DFT code (5 atoms): 12 s on 4 vCPUs (AMD EPYC)."]}